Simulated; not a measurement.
{"property": "core-level binding energies and their shifts (XPS)", "surface": "bare RuAl(110)", "species": "Cr(CO)6 (hexacarbonylchromium), after a reaction on the surface. It is split into C5CrO5 (bonded to the surface's Al and Ru) and CO (bonded to the surface's Al and Ru). Within the adsorbate 2 Cr–C bonds opened and 1 Cr–O bond formed.", "structure_from": "r²SCAN+rVV10 in our DFT code relaxed it, after a search with a learned potential. That search was for the whole adsorbate and met this product on the way, so other products may lie lower, and the barrier to it wasn't calculated. In that functional it lies at -4.45 eV from the clean slab and the free adsorbate.", "series": ["Core levels of the products of the adsorption of the metal carbonyls on bare RuAl(110), changing the metal", "Core levels of the products of the adsorption of Cr(CO)6 on bare silicides and aluminides, changing the compound"], "slab": "The slab was cut from the bulk crystal, with 4 atomic layers. The lowest 2 are held at the bulk's places. Here its cell has 32 Ru, 32 Al, Cr, 6 C and 6 O in all, on 1.00 nm², which makes 1.00 of the added species per nm².", "definition": "A binding energy is the energy that takes one electron out of that atom's core shell, with the other electrons relaxed and the nuclei held, as in the main line of an X-ray photoelectron spectrum (XPS). It counts from the Fermi level. For a shift from a gas, the clean face's work function is added. A shift is this line less the other, so that a positive one is a higher binding energy. Its initial-state part is the change in the depth of the shell's Kohn–Sham level without a hole, and its final-state part is the rest, which is negative where the hole is better screened. Satellites, multiplets and vibrations are left out.", "method": "Plane-wave PAW DFT in VASP 6.6.1, in r²SCAN, RPBE and PBEsol, all on that one structure, with a cutoff of 450 eV, real-space projectors, Gaussian smearing of 0.15 eV, a Γ-centred 3×3 mesh, and the Coulomb kernel cut off across the vacuum. The PAW files are Ru, Al_GW, Cr_sv, C and O. Each energy is the difference of two self-consistent total energies, with and without the hole (ΔSCF). The hole is spherical and has no spin, and the rest of the core is frozen. The runs have no spin. The electron goes to the Fermi level. Our own classical correction, for a charge and its mirror image with the calculated dipole, takes out the repulsion of the hole's periodic images. Charges are Bader's, from critic2, and count the hole's own. They're only a rough guide to a shift, since a hole makes its atom's basin swell, and the border between two atoms of one element moves easily. So a species' gain of Bader electrons overstates what the hole draws from the slab, most of all where its atom is bonded to the surface. A bond here is a distance within about 0.4 Å of the sum of two covalent radii.", "scale": "The calculation gives only differences, so each functional is made to match one measured line of each element, which no shift depends on: Cr 2p3/2 at 574.26 eV from the Fermi level in chromium (as given by NIST Technical Note 1289); O 1s at 539.9 eV in H2O gas (as given by Ozaki et al., 2016); C 1s at 290.84 eV in CH4 gas (as given by Wang and Chong, 2025); Al 2p3/2 at 72.7 eV from the Fermi level in aluminium (as given by Preobrajenski et al., 2021); Ru 3d5/2 at 280 eV from the Fermi level in ruthenium (as given by the X-Ray Data Booklet).", "known_errors": "Our lab check was on faces of metals, clean and with atoms or small molecules. r²SCAN missed 19 measured shifts of the substrate's own top atoms by 0.07 eV on average, or 20% of their mean size (RPBE by 0.06 eV and PBEsol by 0.06 eV), and by 0.1 at most, and had the right sign in 15 of the 15 of 0.2 eV or more. It missed 34 binding energies by 0.20 eV on average, or 0.05% (RPBE by 0.26 eV and PBEsol by 0.27 eV), and by 0.7 at most. In a change of those from one species or surface to another it missed by 0.29 eV, or 23% of the changes' mean size. That met our own marks. It had no case like this one, with such a species on this sort of substrate, so these values' errors may be larger. A transition metal's own line in a compound is less sure: r²SCAN missed 6 measured shifts of Ti, Cr, Fe and Co between gases by 0.45 eV on average, or 18% (HSE06 by 0.30 eV). The scale of Cr, Al and Ru is set in a metallic crystal, and carries over to other materials less well. On such scales r²SCAN's binding energies of gases were off from measurements by -0.1 to +0.1 eV for Sn, -1.2 to -0.3 eV for Ti, -1.1 to -0.3 eV for Cr, +0.3 to +0.4 eV for Fe and +0.2 to +0.9 eV for Co (at most 0.3%), and no other element was tested. A distance between such a line and another element's has that error too, and shifts between like compounds should be surer. On the molecules by which we chose the PAW files, r²SCAN's shifts differed on average from those of all-electron PySCF, whose whole core relaxes, by 0.07 eV for Cr (1%; 2 molecules; 0.01 eV in the final-state part alone), 0.03 eV for O (2%; 8 molecules; 0.05 eV in the final-state part alone), 0.05 eV for C (1%; 10 molecules; 0.03 eV in the final-state part alone), 0.15 eV for Al (6%; 6 molecules; 0.09 eV in the final-state part alone) and 0.34 eV for Ru (5%; 3 molecules; 0.07 eV in the final-state part alone). In tests on Al, Cu or Ru, a line moved by 0.02 eV on average and 0.07 at most with the holes twice as far apart, at the same coverage (6 holes, in PBEsol); by 0.01 eV on average and 0.02 at most with a finer k-mesh (6 holes, in PBEsol); by 0.04 eV on average and 0.14 at most with a cutoff of 600 eV and exact projectors (6 holes, in r²SCAN). At the top of a tall species the holes' distance moved one by 0.11 eV. No thicker slab of a metal was tested. No shift of a surface species from a free molecule was checked against measurements, and such a one also has the error of the face's vacuum level. The lines are for this coverage, and include the field of the species in the other cells. In three PBEsol tests outside metals, a quarter of the coverage moved a line by 0.14 to 0.37 eV, or 14 to 27% of the species' change to the vacuum level. A line also depends on its structure: bonds 0.02 Å shorter moved one molecule's Hf 4f by 0.22 eV.", "not_calculated": "The lines of 3 further sorts of atom in or beside the species.", "substrate": {"about": "Its own lines are of a hole in a supercell of 128 atoms of the bulk crystal, at the slab's calculated lattice. The scales' crystals have lattices of their own, so even a pure metal's line can differ a little from the one that sets its scale.", "binding_energy_eV": {"Ru 3d5/2": {"r²SCAN": 278.67, "RPBE": 278.71, "PBEsol": 278.68}, "Al 2p3/2": {"r²SCAN": 71.62, "RPBE": 71.71, "PBEsol": 71.67}}, "clean_face's_work_function_eV": {"r²SCAN": 4.75, "RPBE": 4.58, "PBEsol": 4.8}, "work_function_with_the_species_in_r²SCAN_eV": 5.72}, "lines": [{"line": "Cr 2p3/2", "atom": "Cr1", "which_is": "Cr in C5CrO5, bonded to 5 C and O, and to 2 Al of the surface", "atoms_like_it_with_itself": 1, "bond_lengths_ang": {"C": [1.86, 1.91, 1.95, 1.97, 2.42], "O": [2.21], "surface Al": [2.66, 2.72]}, "height_over_the_clean_face's_outermost_heavy_atom_ang": 2.1, "binding_energy_eV": {"r²SCAN": 573.79, "RPBE": 573.9, "PBEsol": 573.88}, "shifts": [{"from": "free Cr(CO)6's Cr bonded to 6 C", "eV": {"r²SCAN": -3.13, "RPBE": -3.12, "PBEsol": -3.02}, "initial-state_part_in_r²SCAN_eV": -0.29, "final-state_part_in_r²SCAN_eV": -2.84}], "in_r²SCAN": {"bader_charge_without_and_with_the_hole_e": [1.04, 0.79], "species'_gain_of_bader_electrons_with_the_hole": 0.95, "correction_for_the_hole's_images_already_included_eV": 0.0}}, {"line": "O 1s", "atom": "O2", "which_is": "O in C5CrO5, bonded to C, and to Ru of the surface", "atoms_like_it_with_itself": 2, "bond_lengths_ang": {"C": [1.24], "surface Ru": [2.13]}, "height_over_the_clean_face's_outermost_heavy_atom_ang": 2.1, "binding_energy_eV": {"r²SCAN": 530.74, "RPBE": 530.79, "PBEsol": 530.94}, "shifts": [{"from": "free Cr(CO)6's O bonded to C", "eV": {"r²SCAN": -4.43, "RPBE": -4.31, "PBEsol": -4.16}, "initial-state_part_in_r²SCAN_eV": -1.25, "final-state_part_in_r²SCAN_eV": -3.18}], "in_r²SCAN": {"bader_charge_without_and_with_the_hole_e": [-1.1, -0.74], "species'_gain_of_bader_electrons_with_the_hole": 0.88, "correction_for_the_hole's_images_already_included_eV": 0.0}}, {"line": "C 1s", "atom": "C3", "which_is": "C in CO, bonded to O, and to 2 Ru and Al of the surface", "atoms_like_it_with_itself": 1, "bond_lengths_ang": {"O": [1.18], "surface Ru": [1.97, 2.13], "surface Al": [2.31]}, "height_over_the_clean_face's_outermost_heavy_atom_ang": 1.5, "binding_energy_eV": {"r²SCAN": 285.46, "RPBE": 285.4, "PBEsol": 285.6}, "shifts": [{"from": "free Cr(CO)6's C bonded to O and Cr", "eV": {"r²SCAN": -3.36, "RPBE": -3.24, "PBEsol": -3.16}, "initial-state_part_in_r²SCAN_eV": -0.46, "final-state_part_in_r²SCAN_eV": -2.9}], "in_r²SCAN": {"bader_charge_without_and_with_the_hole_e": [0.55, -0.12], "species'_gain_of_bader_electrons_with_the_hole": 1.1, "correction_for_the_hole's_images_already_included_eV": 0.0}}, {"line": "C 1s", "atom": "C4", "which_is": "C in C5CrO5, bonded to O and Cr, and to 2 Ru and Al of the surface", "atoms_like_it_with_itself": 2, "bond_lengths_ang": {"O": [1.24], "Cr": [1.97], "surface Ru": [2.19, 2.21], "surface Al": [2.21]}, "height_over_the_clean_face's_outermost_heavy_atom_ang": 1.6, "binding_energy_eV": {"r²SCAN": 284.98, "RPBE": 285.01, "PBEsol": 285.23}, "shifts": [{"from": "free Cr(CO)6's C bonded to O and Cr", "eV": {"r²SCAN": -3.83, "RPBE": -3.63, "PBEsol": -3.54}, "initial-state_part_in_r²SCAN_eV": -0.62, "final-state_part_in_r²SCAN_eV": -3.21}], "in_r²SCAN": {"bader_charge_without_and_with_the_hole_e": [0.17, -0.45], "species'_gain_of_bader_electrons_with_the_hole": 1.04, "range_of_the_like_atoms'_initial-state_shifts_from_this_one_eV": [0.0, 0.31], "correction_for_the_hole's_images_already_included_eV": 0.0}}, {"line": "C 1s", "atom": "C5", "which_is": "C in C5CrO5, bonded to O and Cr, and to 2 Ru of the surface", "atoms_like_it_with_itself": 1, "bond_lengths_ang": {"O": [1.24], "Cr": [1.95], "surface Ru": [2.1, 2.35]}, "height_over_the_clean_face's_outermost_heavy_atom_ang": 1.7, "binding_energy_eV": {"r²SCAN": 285.2, "RPBE": 285.2, "PBEsol": 285.42}, "shifts": [{"from": "free Cr(CO)6's C bonded to O and Cr", "eV": {"r²SCAN": -3.62, "RPBE": -3.43, "PBEsol": -3.35}, "initial-state_part_in_r²SCAN_eV": -0.46, "final-state_part_in_r²SCAN_eV": -3.16}], "in_r²SCAN": {"bader_charge_without_and_with_the_hole_e": [0.29, -0.34], "species'_gain_of_bader_electrons_with_the_hole": 1.01, "correction_for_the_hole's_images_already_included_eV": 0.0}}, {"line": "O 1s", "atom": "O6", "which_is": "O in C5CrO5, bonded to C and Cr", "atoms_like_it_with_itself": 1, "bond_lengths_ang": {"C": [1.22], "Cr": [2.21]}, "height_over_the_clean_face's_outermost_heavy_atom_ang": 2.7, "binding_energy_eV": {"r²SCAN": 530.95, "RPBE": 530.99, "PBEsol": 531.13}, "shifts": [{"from": "free Cr(CO)6's O bonded to C", "eV": {"r²SCAN": -4.22, "RPBE": -4.11, "PBEsol": -3.97}, "initial-state_part_in_r²SCAN_eV": -1.23, "final-state_part_in_r²SCAN_eV": -2.99}], "in_r²SCAN": {"bader_charge_without_and_with_the_hole_e": [-1.15, -0.75], "species'_gain_of_bader_electrons_with_the_hole": 0.99, "correction_for_the_hole's_images_already_included_eV": 0.0}}, {"line": "O 1s", "atom": "O7", "which_is": "O in CO, bonded to C", "atoms_like_it_with_itself": 1, "bond_lengths_ang": {"C": [1.18]}, "height_over_the_clean_face's_outermost_heavy_atom_ang": 2.6, "binding_energy_eV": {"r²SCAN": 530.72, "RPBE": 530.73, "PBEsol": 530.85}, "shifts": [{"from": "free Cr(CO)6's O bonded to C", "eV": {"r²SCAN": -4.45, "RPBE": -4.36, "PBEsol": -4.25}, "initial-state_part_in_r²SCAN_eV": -1.33, "final-state_part_in_r²SCAN_eV": -3.12}], "in_r²SCAN": {"bader_charge_without_and_with_the_hole_e": [-1.11, -0.73], "species'_gain_of_bader_electrons_with_the_hole": 0.97, "correction_for_the_hole's_images_already_included_eV": 0.0}}, {"line": "C 1s", "atom": "C8", "which_is": "C in C5CrO5, bonded to O and Cr", "atoms_like_it_with_itself": 2, "bond_lengths_ang": {"O": [1.14], "Cr": [1.91]}, "height_over_the_clean_face's_outermost_heavy_atom_ang": 3.2, "binding_energy_eV": {"r²SCAN": 285.59, "RPBE": 285.45, "PBEsol": 285.67}, "shifts": [{"from": "free Cr(CO)6's C bonded to O and Cr", "eV": {"r²SCAN": -3.22, "RPBE": -3.19, "PBEsol": -3.09}, "initial-state_part_in_r²SCAN_eV": -0.73, "final-state_part_in_r²SCAN_eV": -2.49}], "in_r²SCAN": {"bader_charge_without_and_with_the_hole_e": [0.95, 0.34], "species'_gain_of_bader_electrons_with_the_hole": 0.93, "range_of_the_like_atoms'_initial-state_shifts_from_this_one_eV": [0.0, 0.07], "correction_for_the_hole's_images_already_included_eV": -0.01}}, {"line": "Al 2p3/2", "atom": "Al9", "which_is": "surface Al bonded to 6 Ru and 3 Al, and to 2 C and Cr of the species", "atoms_like_it_with_itself": 1, "bond_lengths_ang": {"Ru": [2.48, 2.5, 2.53, 2.55, 2.63, 2.65], "Al": [2.9, 2.91, 2.91], "species C": [2.21, 2.36], "species Cr": [2.66]}, "height_over_the_clean_face's_outermost_heavy_atom_ang": -0.1, "binding_energy_eV": {"r²SCAN": 72.29, "RPBE": 72.35, "PBEsol": 72.31}, "shifts": [{"from": "the substrate's own line", "eV": {"r²SCAN": 0.68, "RPBE": 0.64, "PBEsol": 0.64}, "initial-state_part_in_r²SCAN_eV": 0.69, "final-state_part_in_r²SCAN_eV": -0.01}], "in_r²SCAN": {"bader_charge_without_and_with_the_hole_e": [2.04, 0.73], "correction_for_the_hole's_images_already_included_eV": 0.0}}, {"line": "Ru 3d5/2", "atom": "Ru10", "which_is": "surface Ru bonded to 6 Al and 4 Ru, and to 2 C of the species", "atoms_like_it_with_itself": 2, "bond_lengths_ang": {"Al": [2.58, 2.6, 2.63, 2.66, 2.72, 2.74], "Ru": [2.93, 2.95, 3.11, 3.12], "species C": [2.1, 2.21]}, "height_over_the_clean_face's_outermost_heavy_atom_ang": 0.2, "binding_energy_eV": {"r²SCAN": 279.17, "RPBE": 279.19, "PBEsol": 279.16}, "shifts": [{"from": "the substrate's own line", "eV": {"r²SCAN": 0.5, "RPBE": 0.48, "PBEsol": 0.48}, "initial-state_part_in_r²SCAN_eV": 0.51, "final-state_part_in_r²SCAN_eV": -0.01}], "in_r²SCAN": {"bader_charge_without_and_with_the_hole_e": [-1.11, -1.08], "range_of_the_like_atoms'_initial-state_shifts_from_this_one_eV": [0.0, 0.27], "correction_for_the_hole's_images_already_included_eV": 0.0}}, {"line": "Ru 3d5/2", "atom": "Ru11", "which_is": "surface Ru bonded to 6 Al and 4 Ru, and to O and C of the species", "atoms_like_it_with_itself": 2, "bond_lengths_ang": {"Al": [2.55, 2.57, 2.59, 2.61, 2.61, 2.66], "Ru": [2.93, 3.02, 3.02, 3.04], "species O": [2.16], "species C": [2.35]}, "height_over_the_clean_face's_outermost_heavy_atom_ang": 0.1, "binding_energy_eV": {"r²SCAN": 278.9, "RPBE": 278.92, "PBEsol": 278.91}, "shifts": [{"from": "the substrate's own line", "eV": {"r²SCAN": 0.23, "RPBE": 0.21, "PBEsol": 0.23}, "initial-state_part_in_r²SCAN_eV": 0.32, "final-state_part_in_r²SCAN_eV": -0.09}], "in_r²SCAN": {"bader_charge_without_and_with_the_hole_e": [-1.43, -1.32], "correction_for_the_hole's_images_already_included_eV": 0.0}}, {"line": "Ru 3d5/2", "atom": "Ru12", "which_is": "surface Ru bonded to 6 Al and 4 Ru, and to C of the species", "atoms_like_it_with_itself": 2, "bond_lengths_ang": {"Al": [2.55, 2.56, 2.6, 2.61, 2.62, 2.67], "Ru": [2.9, 3.01, 3.05, 3.07], "species C": [2.13]}, "height_over_the_clean_face's_outermost_heavy_atom_ang": 0.1, "binding_energy_eV": {"r²SCAN": 278.71, "RPBE": 278.74, "PBEsol": 278.72}, "shifts": [{"from": "the substrate's own line", "eV": {"r²SCAN": 0.04, "RPBE": 0.03, "PBEsol": 0.04}, "initial-state_part_in_r²SCAN_eV": 0.05, "final-state_part_in_r²SCAN_eV": -0.01}], "in_r²SCAN": {"bader_charge_without_and_with_the_hole_e": [-1.51, -1.38], "range_of_the_like_atoms'_initial-state_shifts_from_this_one_eV": [0.0, 0.14], "correction_for_the_hole's_images_already_included_eV": 0.0}}], "agreement_of_the_functionals": {"shifts_whose_sign_they_agree_on": 11, "shifts_whose_sign_they_disagree_on": 0, "other_shifts_within_0.1_eV_of_zero_in_one_or_more": 1, "their_mean_span": "0.15 eV, or 6% of the shifts' mean size"}, "clean_face's_top_atoms'_binding_energies_in_r²SCAN_eV": ["Ru bonded to 6 Al and 4 Ru, 0.0 Å deep: 278.53", "Al bonded to 6 Ru and 4 Al, 0.0 Å deep: 71.71", "Al bonded to 8 Ru and 6 Al, 2.1 Å deep: 71.68", "Ru bonded to 8 Al and 6 Ru, 2.1 Å deep: 278.81"], "structure": {"about": "In Å, with z along the outward normal. The atoms with lines are numbered, and the rest of the species and the slab's nearest atoms follow.", "cell_ang": [[11.907, 0.0, 0.0], [-5.954, 8.42, 0.0], [0.0, 0.0, 21.0]], "atoms": ["Cr1 0.00 0.00 0.00", "O2 -2.42 1.80 0.00", "C3 1.50 -2.92 -0.63", "C4 -1.49 1.17 -0.53", "C5 1.42 1.29 -0.40", "O6 -1.37 -1.62 0.58", "O7 1.82 -3.28 0.45", "C8 1.45 -0.65 1.06", "Al9 -1.44 -0.24 -2.23", "Ru10 0.08 1.88 -1.92", "Ru11 3.01 1.85 -2.03", "Ru12 3.01 -2.43 -2.05", "O 2.34 -0.78 1.76", "O 2.43 1.82 0.05", "C -1.32 -1.94 -0.59", "C -0.36 0.90 1.59", "O -0.57 1.47 2.56", "Ru 0.11 -2.37 -1.92", "Ru -2.79 -2.36 -1.99", "Ru -2.86 1.88 -2.08", "Al 1.54 -4.58 -2.23", "Al 1.60 -0.29 -2.18", "Ru -2.89 -0.25 -4.24", "Ru 0.09 -0.25 -4.20", "Al 4.60 -4.42 -2.19", "Al 4.56 3.87 -2.16", "Al 1.57 1.86 -4.19", "Al 1.59 -2.38 -4.23", "Al 1.56 4.01 -2.16", "Al 4.50 -0.29 -2.14", "Al 4.54 1.83 -4.21", "Al 4.55 -2.37 -4.23", "Al -1.39 1.86 -4.22", "Al -1.42 -2.37 -4.21", "Al -4.35 -0.28 -2.15", "Ru 3.06 -4.49 -4.23", "Ru 3.07 3.94 -4.22", "Ru 6.03 1.76 -2.16", "Ru 3.05 -0.26 -4.23", "Ru 6.06 -2.33 -2.14", "Ru 0.09 3.94 -4.24"]}, "run_times": ["the ground state of a slab in VASP, in PBEsol and then RPBE and then r²SCAN (77 atoms): 1,380 s on 16 vCPUs (AMD EPYC).", "a core hole of a slab in VASP, in PBEsol and then RPBE and then r²SCAN, 12 runs (77 atoms): 904 to 2,126 s each on 16 vCPUs (AMD EPYC, Intel Xeon)."]}